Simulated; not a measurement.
{"formula": "In2O3", "space_group": "Ia-3", "property": "the elastic constants, and the bulk, shear and Young's moduli", "method": {"name": "small strains, starting from the crystal as relaxed in r²SCAN+D3", "program": "our DFT code", "run_in": "r²SCAN+D3", "as_run": ["Our DFT code strained the relaxed crystal, in r²SCAN+D3."], "in_general": "The cell is strained slightly along each independent direction, its atoms are relaxed, and the elastic constants are read from the stresses, in the ground state's own method and magnetic order. The moduli are Hill's means for a dense polycrystal at 0 K. They say how a perfect crystal gives at first, and nothing of when it yields or breaks. Our DFT code, VASP or ABINIT gives the forces and stresses, and our own scripts fit the constants to them. Outside our DFT code they also relax the atoms, and they correct VASP's stress for its cutoff."}, "notes": ["Our DFT code strained the relaxed crystal, in r²SCAN+D3."], "structure": {"cell": {"a": 10.132}, "sites": [["In", "8a", 0, 0, 0], ["In", "24d", 0.2839, 0, 0.25], ["O", "48e", 0.0954, 0.1404, 0.6319]], "relaxed_in": "r²SCAN+D3", "starting_structure": "a measured one from the Crystallography Open Database"}, "values": {"bulk_modulus_in_GPa": 173, "shear_modulus_in_GPa": 65, "Young's_modulus_in_GPa": 173}, "notes_on_the_results": {"notes": ["Elastic constants in GPa (atoms relaxed under strains of about 1%): C₁₁ = 257, C₁₂ = 131, C₄₄ = 66.0.", "A polycrystal, by Hill's mean: bulk modulus 173 GPa, shear modulus 64.8 GPa, Young's modulus 173 GPa, Poisson's ratio 0.33."]}, "run_times": {"this_calculation": ["Our DFT code, r²SCAN+D3 relaxation in a fixed cell for the elastic constants, 3 runs (40 atoms, 32 k-points): from 16 s (3 steps) to 63 s (4 steps) on 16 vCPUs (AMD EPYC), summing to 2.0 min."]}}